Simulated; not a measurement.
{"property": "binding of a point defect to a dislocation", "host": "GaN", "host_structure": "wurtzite", "dislocation": "threading screw (c-type) dislocation", "burgers_vector": "[0001], 5.18 Å long", "line": "[0001]", "form": "a bonding that the learned potential proposed", "defect": "S in place of N", "series": ["Substitutes for N, and its vacancy, at the threading screw (c-type) dislocation in GaN, by defect", "S in place of N at the dislocations of GaN, by dislocation"], "definition": "The defect's energy in the perfect crystal less that at its best place found at the core, each over the same cell without it, so that a positive value means attraction. The defect is defined by the atoms added and removed, and may take any shape. The main value has the Fermi level at the middle of each method's own gap, and on each side the charge that HSE06 makes stable there, among those found. The cores' own bands keep their filling.", "cell": "A periodic cell of 672 atoms, 10.4 Å long along the line, has two straight dislocations of opposite sign. Each lies 18 Å from the nearest other, and the cell was strained to cancel its mean stress, except along the line. One dislocation takes the defect.", "method": "Plane-wave PAW DFT in our DFT code, at 0 K, with no vibrations or spin–orbit coupling. Every run has a cutoff of 330 eV (the middle of its fade, and below the program's default for many elements) and Gaussian smearing of 0.01 eV. r²SCAN relaxed the structures, at its own lattice. The values in HSE06 and a dielectric-dependent r²SCAN hybrid (18.4% exact exchange, which is 1/ε∞ in r²SCAN) are single points on those. Each supercell's energy follows our DFT code's search for lower electronic states, magnetic ones included. The reference is a perfect supercell of 672 atoms with the same length along the line. Forces are under 0.02 eV/Å, at the k-point (¼, ¼, ¼). Charged cells have Kumagai and Oba's correction, with r²SCAN's static permittivity (a mean of 9.9), and the two cells are aligned by the potential at the atoms farthest from the cores. A charge counts only where our own test finds its carriers bound to the defect, and not spread through the cell or along a core. A carrier that only a hybrid's own relaxation would trap is missed.", "search": "At the core the learned potential PET-MAD made 62 relaxations, from unlike sites and from random leaps. At each charge of the main search another learned potential relaxed 42 starts. DFT relaxed 15 structures: the lowest of those and some sites picked for their strain or bonding, and at other charges its own lowest and some with a bond opened. The perfect crystal was searched likewise, with 3 in DFT.", "known_errors": "This kind of calculation missed its small check against measurements. In Si, r²SCAN binds neutral O 44% and neutral B 90% more strongly than measured, and neutral Au 53% more weakly, though measurements average over sites. A weaker check of sites, mostly against images of nitride alloys, passed with 9 of 10: in eight cases in GaN, AlN and diamond (four from one experiment) r²SCAN puts the solute on the observed side of the core, as its size alone would, and in GaN it picks the dislocation that gathers more Al, but not the one that gathers more Mg. Binding energies in other hosts, and the charge levels, are unchecked. In 15 repeats, a cell with 1.8 times the atoms changed r²SCAN's binding by 0.025 eV (3%) on average, and by up to 0.08 eV (20%) for a charged dopant in GaAs. In 5, a longer line changed it by 0.016 eV (1%) on average. In 29 random cases, two searches from different seeds, one twice as wide and neither with exchanges of atoms, gave main values within 0.05 eV in 25. For a vacancy and an interstitial in SiC they differed by 0.6 and 0.7 eV (19 and 66%). In 6 cases the energy at some charge differed by over 0.1 eV, so the other charges and the levels are less sure. On 67 bindings in 14 semiconductors, r²SCAN in VASP differed by 0.024 eV (2%) on average, and at most by 0.18 eV (43%), for Cu in InP. That leaves out five in which VASP ended in another spin state, and those in which it gave no value. In 58 tests of r²SCAN, PBEsol and RPBE on small cells, these settings gave forces within 0.5% of those at 600 eV with the default cores.", "charge": {"at_the_core": 1, "in_the_perfect_crystal": 1}, "binding_energy_eV": {"r²SCAN": 1.81, "HSE06": 1.84, "dielectric-dependent r²SCAN hybrid": 1.88}, "by_charge": {"+2": {"r²SCAN at the core": "leaves holes in a band", "r²SCAN in the perfect crystal": "not calculated"}, "+1": {"r²SCAN at the core": "1 N at 1.70 Å, 0.0 μB", "r²SCAN in the perfect crystal": "4 Ga at 2.26–2.27 Å, 0.0 μB", "binding_eV": {"r²SCAN": 1.81, "HSE06": 1.84}}, "0": {"r²SCAN at the core": "1 N + 3 Ga at 2.26–2.42 Å, 1.0 μB", "r²SCAN in the perfect crystal": "leaves electrons in a band"}, "−1": {"r²SCAN at the core": "3 Ga + 1 N at 2.23–2.66 Å, 0.0 μB", "r²SCAN in the perfect crystal": "leaves electrons in a band"}, "−3": {"r²SCAN at the core": "leaves electrons in a band", "r²SCAN in the perfect crystal": "not calculated"}}, "charge_levels": {"about": "Transitions between the charges that count, in eV above the perfect crystal's valence edge, so with no shallow, hydrogen-like ones. HSE06 has only the charges that r²SCAN makes stable, or nearly so, in or near its gap, at the core or in the crystal. The core's are given only within the window in which the clean core stays neutral, as judged by the clean array's bands and by opening a bond to trap two carriers, with like trials of one.", "r²SCAN": {"crystal's_gap": 2.37, "in_the_perfect_crystal": "none found", "window": [1.02, 2.25], "at_the_core": {"+1/−1": 2.2}, "binding_eV_with_the_Fermi_level_at_the_window's_ends": [1.81, 1.9]}, "HSE06": {"crystal's_gap": 3.21, "in_the_perfect_crystal": "none found", "window": [1.36, 3.07], "at_the_core": {"+1/−1": 2.79}, "binding_eV_with_the_Fermi_level_at_the_window's_ends": [1.84, 2.39]}}, "by_place": {"about": "r²SCAN's binding at each unlike place that it relaxed, with the charge +1 there and in the perfect crystal.", "columns": ["x from the core's middle (Å)", "y", "the clean site's volume (% over the crystal's)", "nearest atoms", "binding (eV)"], "rows": [[0.1, -0.3, -3.9, "1 N at 1.70 Å", 1.81], [-1.1, 0.1, -11.1, "1 N at 1.66 Å", 1.34], [0.2, 7.3, "4 Ga at 2.20–2.53 Å", 1.22], [-9.3, 8.5, 0.0, "4 Ga at 2.26–2.27 Å", 0.01, "between the dislocations"]]}, "structures_in_r²SCAN": {"about": "Of the main states. Atoms are given in Å from the guest, with z along the line, and at the core y normal to {1-100}. The crystal's nearest neighbours are 1.95 Å apart. A Löwdin charge depends on its basis, and suits only a comparison of the two places.", "clean_core": {"period_ang": 5.18, "in_5.18_ang_of_line": {"rings_of_3_4_5_or_7_atoms": {"4": 2, "7": 12}, "atoms_without_their_four_usual_neighbours": {"Ga bonded to 1 Ga and 3 N": 2, "N bonded to 3 Ga and 1 N": 2}}, "shortest_and_longest_bonds_ang": {"Ga–N": [1.88, 2.18], "Ga–Ga": [2.25, 2.25], "N–N": [1.48, 1.48]}, "least_and_greatest_bond_angle_deg": [73, 135]}, "at_the_core": {"ang_from_the_core's_middle": 0.3, "clean_site's_Voronoi_volume_percent_over_the_crystal's": -3.9, "clean_site's_neighbours": {"Ga": 3, "N": 1}, "electron's_potential_energy_at_the_clean_site_over_the_far_atoms'_eV": -0.67, "ang_off_its_site": 0.26, "host_atoms_that_moved_over_0.3_bonds": 0, "Lowdin_charge_e": 0.36, "moment_added_to_the_cell_muB": 0.0, "charge_correction_eV": 0.05, "atoms": ["S 0.00 0.00 0.00", "N -1.57 0.62 -0.19", "Ga 0.18 -2.31 -0.28", "Ga 0.28 -0.53 2.43", "Ga 2.12 0.81 1.08", "Ga -1.63 0.74 -2.22", "N 0.39 -2.31 1.67", "Ga 0.16 -0.49 -2.89", "Ga -1.49 2.55 0.00", "N 1.78 0.56 -2.37", "Ga 1.70 2.37 -1.14", "Ga -3.09 -0.26 0.93", "N 1.73 2.61 0.85", "N 3.38 -0.22 0.08", "Ga -1.53 0.69 3.06", "N -1.57 2.43 1.95", "N 1.83 0.58 2.93"]}, "in_the_perfect_crystal": {"nearest_atoms": "4 Ga at 2.26–2.27 Å", "ang_off_its_site": 0.01, "host_atoms_that_moved_over_0.3_bonds": 0, "Lowdin_charge_e": -0.09, "moment_added_to_the_cell_muB": 0.0, "charge_correction_eV": 0.05, "atoms": ["S 0.00 0.00 0.00", "Ga -1.84 1.06 0.75", "Ga 1.84 1.06 0.75", "Ga 0.00 -2.13 0.75", "Ga 0.00 0.00 -2.27", "Ga 0.00 0.00 3.23", "N -1.62 0.94 -2.63", "N 1.62 0.94 -2.63", "N 0.00 -1.88 -2.63", "N -3.24 0.00 0.01", "N -1.63 2.81 0.01", "N 3.25 0.00 0.01", "N 1.62 -2.81 0.01", "N 1.63 2.81 0.01", "N -1.62 -2.81 0.01", "N 1.62 0.94 2.65", "N 0.00 -1.87 2.65", "N -1.62 0.94 2.65"]}}, "run_times": ["r²SCAN relaxation of the host alone in the dipole's cell, with a search for lower electronic states, in our DFT code (672 atoms): 733 s on 32 vCPUs (AMD EPYC).", "a search of a defect's sites and shapes, with the learned potential PET-MAD, 2 runs (672 atoms): 212 to 274 s each on 16 vCPUs (AMD EPYC).", "r²SCAN relaxation of the defect in the dipole's cell, with a search for lower electronic states, in our DFT code, 13 runs (672 atoms): 980 to 2,496 s each on 32 vCPUs (AMD EPYC).", "relaxations with a learned potential, and not DFT, 8 runs (672 atoms): 5 to 28 s each on one shared H100.", "r²SCAN relaxation of the defect in the dipole's cell, with a search for lower electronic states, in our DFT code, 2 runs (672 atoms): 46 to 151 s each on one H100.", "r²SCAN relaxation of the host after the guest has left, in the dipole's cell, with a search for lower electronic states, in our DFT code, 2 runs (672 atoms): 1,084 to 1,427 s each on 32 vCPUs (AMD EPYC).", "r²SCAN relaxation of the host after the guest has left, in the dipole's cell, with a search for lower electronic states, in our DFT code (672 atoms): 41 s on one H100.", "HSE06 single point of the defect in the dipole's cell, with a search for lower electronic states, in our DFT code, 2 runs (672 atoms): 77 to 81 s each on one H200.", "HSE06 single point of the host alone in the dipole's cell, with a search for lower electronic states, in our DFT code (672 atoms): 83 s on one H200.", "HSE06 single point of the defect in the dipole's cell, with a search for lower electronic states, in our DFT code (672 atoms): 86 s on one H100.", "r²SCAN relaxation of carriers that the clean core traps, in the dipole's cell, with a search for lower electronic states, in our DFT code, 8 runs (672 atoms): 875 to 9,835 s each on 32 vCPUs (AMD EPYC, AMD EPYC 9755, Intel Xeon).", "HSE06 single point of carriers that the clean core traps, in the dipole's cell, with a search for lower electronic states, in our DFT code (672 atoms): 83 s on one H200.", "HSE06 single point of carriers that the clean core traps, in the dipole's cell, with a search for lower electronic states, in our DFT code, which lacked memory, which ended unfinished, 2 runs: 1,740 to 2,451 s each on 60 vCPUs (AMD EPYC).", "HSE06 single point of carriers that the clean core traps, in the dipole's cell, with a search for lower electronic states, in our DFT code, 2 runs (672 atoms): 4,085 to 4,305 s each on 32 vCPUs (Intel Xeon).", "dielectric-dependent r²SCAN hybrid single point of the defect in the dipole's cell, with a search for lower electronic states, in our DFT code (672 atoms): 105 s on one H200.", "dielectric-dependent r²SCAN hybrid single point of the host alone in the dipole's cell, with a search for lower electronic states, in our DFT code (672 atoms): 111 s on one H100.", "r²SCAN relaxation of the host alone in the perfect supercell, with a search for lower electronic states, in our DFT code (672 atoms): 531 s on 32 vCPUs (AMD EPYC).", "r²SCAN relaxation of the defect in the perfect supercell, with a search for lower electronic states, in our DFT code, 3 runs (672 atoms): 1,334 to 1,501 s each on 32 vCPUs (AMD EPYC, Intel Xeon).", "HSE06 single point of the defect in the perfect supercell, with a search for lower electronic states, in our DFT code (672 atoms): 119 s on one H200.", "HSE06 single point of the host alone in the perfect supercell, with a search for lower electronic states, in our DFT code (672 atoms): 81 s on one H100.", "dielectric-dependent r²SCAN hybrid single point of the defect in the perfect supercell, with a search for lower electronic states, in our DFT code (672 atoms): 106 s on one H200.", "dielectric-dependent r²SCAN hybrid single point of the host alone in the perfect supercell, with a search for lower electronic states, in our DFT code (672 atoms): 99 s on one H200."]}